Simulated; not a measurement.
{"formula": "Mn2SnSe4", "space_group": "Pnma", "property": "electric field gradients and quadrupole couplings", "method": {"name": "r²SCAN+rVV10", "program": "dft", "known_error": "In our tests on 74 crystals, none a known magnet or with a U, 83 quadrupole couplings lay typically 10% from the measured ones, but small ones can be far off, and in four salts with nearly degenerate d orbitals Fe's Mössbauer splittings were mostly 1.6 to 3 times too large."}, "notes": ["The gradients are for atoms at rest. Vzz is the tensor's principal value of largest size. A coupling is the size of eQVzz/h, for the isotope's tabulated quadrupole moment Q (Stone, IAEA, INDC(NDS)-0833, 2021). A site's number counts its element's sites in the structure's order.", "Spin–orbit coupling is left out, which can move the gradients at and beside Sn. In our tests it moved some heavy elements' by next to nothing, and Bi's in Bi₂Se₃ by over half.", "The gradients are those of the magnetic state, whose order, uneven filling of the orbitals or slight distortion can give a site a gradient or an asymmetry that the structure's symmetry forbids. Where it makes a site's atoms differ, the largest is given. An NQR line leaves out the hyperfine field of that order, which would split it.", "The remaining notes are on the crystal's structure and ground state.", "Without a U, the gap in r²SCAN+rVV10 of a compound with moments on an open d shell can be several times too narrow.", "r²SCAN+rVV10 can choose the wrong magnetic order, or give one to a crystal that really has none."], "structure": {"cell": {"a": 13.452, "b": 7.789, "c": 6.496}, "sites": [["Mn", "4a", 0, 0, 0], ["Mn", "4c", 0.2309, 0.25, 0.5009], ["Sn", "4c", 0.4116, 0.25, 0.0801], ["Se", "4c", 0.081, 0.25, 0.244], ["Se", "4c", 0.4078, 0.25, 0.694], ["Se", "8d", 0.1701, 0.0019, 0.7626]], "relaxed_in": "r²SCAN+rVV10", "starting_structure": "a calculated one from the Materials Project"}, "values": {"sites": {"Mn1": {"Vzz_1e21_V_per_m2": -1.68, "asymmetry": 0.51, "Vzz_axis": "at 13° to its shortest bond (to Se)", "isotope": "55Mn", "quadrupole_coupling_size_MHz": 13.4, "highest_NQR_line_MHz": 3.85}, "Mn2": {"Vzz_1e21_V_per_m2": -1.54, "asymmetry": 0.76, "Vzz_axis": "towards a neighbouring Se", "isotope": "55Mn", "quadrupole_coupling_size_MHz": 12.3, "highest_NQR_line_MHz": 3.39}, "Sn": {"Vzz_1e21_V_per_m2": -2.33, "asymmetry": 0.7}, "Se1": {"Vzz_1e21_V_per_m2": 25.2, "asymmetry": 0.44}, "Se2": {"Vzz_1e21_V_per_m2": 33.3, "asymmetry": 0.12}, "Se3": {"Vzz_1e21_V_per_m2": 25.8, "asymmetry": 0.28}}}, "ground_state": {"method": "r²SCAN+rVV10", "program": "dft", "energy_above_hull_meV_per_atom": 35, "magnetic_order": "antiferromagnetic"}, "notes_on_the_results": {"notes": ["By Löwdin's projections, Mn1's d orbitals hold 5.35 electrons, and dxy + dx²−y² − (dxz + dyz)/2 − dz² is −0.01, with z along the axis of Vzz; Mn2's d orbitals hold 5.34 electrons, and dxy + dx²−y² − (dxz + dyz)/2 − dz² is −0.01, with z along the axis of Vzz. These counts move charge from anions to cations, so they compare only between sites with like neighbours, and to about 0.03 electron. A positive imbalance makes Vzz more positive, but uneven p orbitals, which aren't counted, often outweigh it."]}, "run_times": {"this_property": ["r²SCAN+rVV10 single point with electric field gradients (28 atoms, 72 k-points, spin-polarised): 98 s on 16 vCPUs (AMD EPYC).", "r²SCAN+rVV10 single point (28 atoms, 72 k-points, spin-polarised): 2.3 min on 16 vCPUs (AMD EPYC).", "Together these used 63 vCPU-minutes."]}}